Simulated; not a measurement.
{"reaction": "Pt(CO)3(PMe3) → Pt(CO)2(PMe3) + CO", "what": "Loss of CO from tricarbonyl(trimethylphosphine)platinum as a neutral molecule, in the gas", "ligands": {"CO": "carbonyl", "PMe3": "trimethylphosphine"}, "about": "Each species is calculated as one uncharged molecule in vacuum, in its lowest form found, whatever its form in a real solid, liquid or vapour. Molecules are chosen to fill series, and some have never been made.", "series": ["Loss of CO from Pt(CO)3Z (Z neutral) as a neutral molecule, in the gas"], "method": {"program": "The DFT code, in Gaussian basis sets, with all electrons and scalar relativity (X2C).", "structures": "Shapes, conformers and spins were searched with the learned potential OrbMol-v2. The lowest few of each spin were then relaxed in PBE0-D3(BJ), which also gave the harmonic vibrations. That used x2c-TZVPPall on C and H, and the energies' basis on other atoms.", "energies": "Single points on those structures, each with a search for lower electronic states, in x2c-TZVPPall (quadruple zeta from K on) with added diffuse functions, and with no counterpoise correction. Open shells are unrestricted, and so is a singlet where that lowers it. Each species has the spin that is lowest in ωB97M-V, which is the main method. ωB97M(2) is a double hybrid.", "CCSD(T)": "On restricted Hartree–Fock orbitals, in x2c-TZVPPall, plus MP2's change on going to x2c-QZVPPall with added diffuse functions. Hf to Hg instead have cc-pwCVTZ-PP and cc-pwCVQZ-PP, with core potentials. The valence is correlated, with any shells just under it, and the rest is frozen. It isn't extrapolated to a complete basis.", "thermal_terms": "An ideal gas at 1 bar, of rigid rotors with PBE0-D3(BJ)'s unscaled harmonic vibrations. The entropy of modes under about 100 cm⁻¹ is damped by Grimme's formula. Only one conformer counts, so entropies and free energies of floppy molecules are rough. All the methods share these terms, and the spin–orbit shift.", "charges_and_bond_orders": "Intrinsic charges and spin populations come from the DFT code's own form of intrinsic atomic orbitals, and bond orders are Wiberg–Mayer indices in similar orbitals.", "spin_orbit_coupling": "Its shift is that of self-consistent two-component PBE0, in a triple-zeta basis with spin–orbit core potentials on heavy atoms. A light degenerate radical has its first-order lowering instead, and a free F, Cl or Br atom has its hydride's shift plus that lowering (an atom's from the DFT code's built-in PBE atom)."}, "check_against_measurements": "This reaction counts as unchecked, as the check had too few cases like it. On 25 measured binding enthalpies of neutral ligands (mostly CO on transition metals, and amines and ethers on group 13), ωB97M-V is off by a mean of 13 kJ/mol (12%), and misses the marks that were set beforehand.", "check_of_the_search": "Of 139 random reactions that were searched again, with 2.5 times the effort and other random starts, 0 of 263 species and 2 of 32 saddles came out over 4 kJ/mol lower. The largest fall in a barrier was 41 kJ/mol (13%). The reaction enthalpies moved by a mean of 0.1 kJ/mol (0.04%). That leaves out 1 whose repeat hadn't ended.", "products_less_reactants": {"enthalpy_at_298_K_kJ_per_mol": {"ωB97M-V": 60.3, "PBE0-D3(BJ)": 79.6, "r²SCAN-D4": 89.3, "ωB97M(2)": 72.1, "CCSD(T)": 57.9}, "agreement": "The 5 values agree on its sign. They span 31 kJ/mol, or 52% of ωB97M-V's.", "its_parts_kJ_per_mol": {"ωB97M-V electronic energy": 65.1, "spin–orbit shift": 0.7, "PBE0-D3(BJ) zero-point energy": -7.8, "heating to 298 K": 2.3}, "PBE0-D3(BJ)_entropy_at_298_K_J_per_mol_K": 167, "ωB97M-V_Gibbs_energy_at_1_bar_kJ_per_mol": {"298 K": 10, "500 K": -25, "700 K": -59}, "D3(BJ)_dispersion's_part_of_PBE0's_value_kJ_per_mol": 11.2}, "the_broken_bond_in_PBE0-D3(BJ)": {"ligand": "CO", "distances_Å": {"Pt–C": 1.926}, "bond_order": 0.75, "relaxed_force_constant_N_per_m": 252, "ligand's_intrinsic_charge_e": -0.3, "ligand's_Bader_charge_e": -0.16, "electronic_energy_to_part_the_unrelaxed_fragments_kJ_per_mol": 183, "their_relaxation_afterwards_kJ_per_mol": {"the rest": -96, "the ligand": -2}}, "ceilings_on_the_rate": {"method": "A rough ceiling, as no path was searched: the equilibrium constant, times the rate at which the two products would rejoin if every collision of hard spheres 5 Å across did so, and at most kT/h. A barrier to rejoining, a change of spin or the need to line up makes the real rate lower, perhaps by powers of ten. It's the forward rate alone, in the high-pressure limit, so a small molecule at a reactor's pressure can be far slower, and a surface far faster. The rates aren't checked against measurements, and an error of 10 kJ/mol changes one 8-fold at 300 °C. The methods share their entropies, whose error can be tenfold too, and isn't in the spread.", "200 °C": {"log10_of_the_rate_per_s": {"ωB97M-V": 12.1, "PBE0-D3(BJ)": 9.9, "r²SCAN-D4": 8.9, "ωB97M(2)": 10.8, "CCSD(T)": 12.3}, "spread_across_methods_in_powers_of_ten": 3.5, "in_ωB97M-V": {"set_by": "the products' parting", "ΔH_kJ_per_mol": 59, "log10_of_the_prefactor_of_exp(−ΔH/RT)_per_s": 18.6}}, "300 °C": {"log10_of_the_rate_per_s": {"ωB97M-V": 13.1, "PBE0-D3(BJ)": 11.5, "r²SCAN-D4": 10.6, "ωB97M(2)": 12.1, "CCSD(T)": 13.1}, "spread_across_methods_in_powers_of_ten": 2.5, "at the cap that kT/h sets": ["ωB97M-V", "CCSD(T)"]}, "400 °C": {"log10_of_the_rate_per_s": {"ωB97M-V": 13.1, "PBE0-D3(BJ)": 12.5, "r²SCAN-D4": 11.8, "ωB97M(2)": 13.1, "CCSD(T)": 13.1}, "spread_across_methods_in_powers_of_ten": 1.4, "at the cap that kT/h sets": ["ωB97M-V", "CCSD(T)"]}}, "species": [{"species": "Pt(CO)3(PMe3)", "name": "tricarbonyl(trimethylphosphine)platinum", "formula": "C6H9O3PPt", "spin": "singlet", "starts_relaxed": {"by the learned potential": 24, "by DFT, until clearly higher": 3}, "in_PBE0-D3(BJ)": {"bonds_to_the_centre": [{"ligand": "CO", "count": 3, "distances_Å": {"Pt–C": 1.926}, "bond_order": 0.75, "relaxed_force_constant_N_per_m": 252, "ligand's_intrinsic_charge_e": -0.3}, {"ligand": "PMe3", "count": 1, "distances_Å": {"Pt–P": 2.344}, "bond_order": 0.36, "relaxed_force_constant_N_per_m": 141, "ligand's_intrinsic_charge_e": 0.18}], "angles_degrees": {"C–Pt–C": [114], "C–Pt–P": [105]}, "centre's_charge_e": {"intrinsic": 0.71, "Bader": 0.12}, "dipole_moment_D": 5.22, "highest_filled_level_eV": -6.21, "orbital_gap_eV": 5.73, "zero_point_energy_kJ_per_mol": 363.1, "entropy_at_298_K_J_per_mol_K": 519, "strongest_harmonic_infrared_bands_[cm⁻¹,km/mol]": [[354, 99], [510, 39], [967, 216], [2093, 2325], [2142, 339]], "atoms_Å": "Pt 0.000 0.000 0.000; C -1.378 1.286 0.396; O -2.199 2.031 0.661; C 1.752 0.776 -0.199; O 2.799 1.218 -0.289; C -0.466 -1.219 -1.416; O -0.739 -1.966 -2.234; C 1.814 -1.526 2.625; P 0.146 -1.329 1.925; C -0.816 -0.753 3.358; C -0.410 -3.051 1.743; H 2.214 -0.544 2.878; H 1.800 -2.154 3.519; H 2.465 -1.975 1.875; H -1.870 -0.699 3.083; H -0.698 -1.422 4.213; H -0.485 0.249 3.631; H -1.453 -3.058 1.426; H 0.182 -3.539 0.970; H -0.311 -3.604 2.680"}}, {"species": "Pt(CO)2(PMe3)", "name": "dicarbonyl(trimethylphosphine)platinum", "formula": "C5H9O2PPt", "spin": "singlet", "starts_relaxed": {"by the learned potential": 24, "by DFT, until clearly higher": 2}, "in_PBE0-D3(BJ)": {"bonds_to_the_centre": [{"ligand": "CO", "count": 2, "distances_Å": {"Pt–C": 1.895}, "bond_order": 0.86, "relaxed_force_constant_N_per_m": 297, "ligand's_intrinsic_charge_e": -0.25}, {"ligand": "PMe3", "count": 1, "distances_Å": {"Pt–P": 2.312}, "bond_order": 0.43, "relaxed_force_constant_N_per_m": 154, "ligand's_intrinsic_charge_e": 0.18}], "angles_degrees": {"C–Pt–C": [131], "C–Pt–P": [113, 116]}, "centre's_charge_e": {"intrinsic": 0.32, "Bader": 0.04}, "dipole_moment_D": 5.35, "highest_filled_level_eV": -6.05, "orbital_gap_eV": 4.13, "zero_point_energy_kJ_per_mol": 341.9, "entropy_at_298_K_J_per_mol_K": 489, "strongest_harmonic_infrared_bands_[cm⁻¹,km/mol]": [[372, 42], [959, 44], [969, 174], [2077, 1531], [2124, 530]], "atoms_Å": "Pt 0.000 0.000 0.000; C -1.047 0.147 -1.573; O -1.678 0.221 -2.523; C 0.225 1.183 1.463; O 0.369 1.885 2.354; C 2.116 -2.323 1.657; P 1.192 -1.978 0.125; C 0.208 -3.498 -0.076; C 2.478 -2.160 -1.151; H 2.833 -1.519 1.828; H 1.422 -2.338 2.497; H 2.645 -3.278 1.604; H -0.290 -3.476 -1.045; H 0.837 -4.388 -0.007; H -0.557 -3.538 0.699; H 3.009 -3.108 -1.043; H 2.015 -2.111 -2.136; H 3.189 -1.338 -1.068"}}, {"species": "CO", "name": "carbon monoxide", "formula": "CO", "smiles": "[C-]#[O+]", "spin": "singlet"}], "run_times": ["search over shapes, conformers and spins, with the learned potential OrbMol-v2, 3 runs (2 to 20 atoms): 11 to 164 s each on 4 vCPUs (AMD EPYC, Intel Xeon).", "PBE0-D3(BJ) relaxations and vibrations, in the DFT code (20 atoms): 550 s on 16 vCPUs (AMD EPYC).", "single points in four functionals, with PBE0's charges and bond orders, in the DFT code (20 atoms): 100 s on 16 vCPUs (AMD EPYC).", "PBE0-D3(BJ) relaxations and vibrations, in the DFT code (18 atoms): 581 s on 8 vCPUs (AMD EPYC).", "single points in four functionals, with PBE0's charges and bond orders, in the DFT code (18 atoms): 203 s on 8 vCPUs (AMD EPYC).", "PBE0-D3(BJ) relaxations and vibrations, in the DFT code (2 atoms): 6 s on 4 vCPUs (AMD EPYC).", "single points in four functionals, with PBE0's charges and bond orders, in the DFT code (2 atoms): 9 s on 4 vCPUs (AMD EPYC).", "PBE0 single points without and with spin–orbit coupling, in the DFT code, 2 runs (18 to 20 atoms): 18 to 23 s each on 8 vCPUs (AMD EPYC).", "CCSD(T) in a triple-zeta basis, and MP2 in a quadruple-zeta one, in the DFT code (20 atoms): 30 s on one H200.", "CCSD(T) in a triple-zeta basis, and MP2 in a quadruple-zeta one, in the DFT code (18 atoms): 549 s on 32 vCPUs (AMD EPYC).", "PBE0 single points without and with spin–orbit coupling, in the DFT code (2 atoms): 3 s on 4 vCPUs (AMD EPYC).", "CCSD(T) in a triple-zeta basis, and MP2 in a quadruple-zeta one, in the DFT code (2 atoms): 3 s on 4 vCPUs (AMD EPYC).", "PBE0-D3(BJ) single points of the two unrelaxed fragments, in the DFT code (18 atoms): 28 s on 8 vCPUs (AMD EPYC)."]}